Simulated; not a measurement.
{"formula": "Pd3As", "space_group": "I-4", "property": "surface energy and work function", "of": {"face": "(1 1 0)", "termination": "2 Pd, with PdAs at 0.47 Å beneath it as cut"}, "method": {"name": "r²SCAN on a slab", "program": "dft", "known_error": "In our r²SCAN tests, work functions were 0.2 eV too low on average and up to 0.7 (37 faces of 16 crystals), and five elements' mean surface energies within 21% of measurement; compounds' are untested."}, "notes": ["The surface stress is rough: in our test on one face of a metal, it went from 0.8 to 1.9 N/m with the mesh and the thickness.", "The cut breaks 29.0 Pd–Pd (2.80 to 3.04 Å) and 17.4 Pd–As (2.61 to 2.69 Å) bonds per nm², for the two new faces together.", "The slab is bare and stoichiometric. A learned potential (PET-OMat) chose its cut and starting positions, from which r²SCAN relaxed it, with its middle held. A reconstruction may have been missed, and no other thickness was tried."], "caution": "The crystal's structure or ground state is in some doubt; see the notes after the results.", "structure": {"cell": {"a": 10.06, "c": 4.842}, "sites": [["Pd", "8g", 0.0322, 0.1352, 0.2273], ["Pd", "8g", 0.076, 0.6119, 0.0103], ["Pd", "8g", 0.1723, 0.7208, 0.4947], ["As", "8g", 0.0446, 0.2181, 0.7297]], "relaxed_in": "r²SCAN", "starting_structure": "a calculated one from the Materials Project", "slab": {"atoms": 32, "thickness_A": 14.2, "surface_cell": {"a": 4.84, "b": 7.51, "gamma": 71.2}}}, "values": {"surface_energy_J_per_m2": 0.96, "work_function_eV": 4.8, "tensile_surface_stress_averaged_over_directions_N_per_m": 1.5, "outer_atoms_move_out_from_slab_middle_A": {"Pd": -0.21}}, "ground_state": {"method": "r²SCAN", "program": "dft", "energy_above_hull_meV_per_atom": 0, "magnetic_order": "none"}, "notes_on_the_results": {"notes": ["The remaining notes are on the crystal's structure and ground state.", "Learned potentials relaxed some other structures of this formula and put them higher, and DFT didn't calculate them, so one may still be lower."]}, "run_times": {"this_property": ["The learned potential PET-OMat, first guess at the structure, which DFT may not use (16 atoms): 10 s on 4 vCPUs (AMD EPYC).", "The learned potential PET-OMat, screening and relaxations of candidate slabs, 3 runs (at most 112 atoms): from 1.7 min (1 face) to 4.6 min (15 faces) on 16 vCPUs (AMD EPYC), summing to 9.3 min.", "r²SCAN relaxation in a fixed cell, 4 runs (cell with vacuum): from 92 s (32 atoms, 64 k-points, 5 steps) to 2.9 min (48 atoms, 25 k-points, 5 steps) on 16 vCPUs (AMD EPYC), summing to 9.1 min.", "r²SCAN single point, 7 runs: from 86 s (32 atoms, 144 k-points, cell with vacuum) to 3.1 min (48 atoms, 64 k-points, cell with vacuum) on 16 vCPUs (AMD EPYC), summing to 16 min.", "Together these used 9.2 vCPU-hours.", "These runs were for 4 cuts of its faces together."]}}